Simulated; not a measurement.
{"formula": "CsTl(SO4)2", "space_group": "R-3", "property": "orbital make-up of the electronic states", "method": {"name": "r²SCAN, with Löwdin's projections of the states", "program": "our DFT code", "known_error": "In our tests on 61 crystals, our DFT code and VASP agreed within 0.05 eV on a centre and 1 point on a share nine times in ten, but another choice of orbitals often changes a share by 10 to 60% of itself, and typically moves a centre by 0.1 eV, or by 0.3 for an early metal's d and 0.7 for a metal's p."}, "notes": ["Our DFT code projects the states on free atoms' orbitals, made orthogonal by Löwdin's method, and our own script averages over energy, so counts and shares are approximate.", "A shell's centre is the mean energy of the middle 80% of its filled states, over all its element's atoms, and its marks are the means around their 10% and 90% points. Its count includes its share of the bonds, so a formally empty shell has one too.", "What a shell has below the lowest energy that is counted, as in the 2s bands of N, O and F, is left out, so its count can be short.", "Energies are from the valence-band top, and states are counted down to −12 eV, or −17 for Cs 5p and Tl 6s. A shell may have gaps between its marks, so its centre is a mean and needn't be a level. Weight in a distant band can pull a mark far out, and the centre too.", "The shares of the highest filled and the lowest empty state are means over any states that are degenerate with them. Those within 0.3 eV can differ, since a flatter band nearby can outweigh that state.", "The rest of the states lies in shells that aren't named, such as most elements' outer s, or in no orbital, as between the atoms. Most metals' empty p shells aren't projected on, so their neighbours' counts and shares take in part of that weight.", "The empty d shell of Cs isn't projected on, so the other atoms' shares take in part of that weight.", "These states are calculated without spin–orbit coupling, which would split Cs 5p and Tl 6p.", "The remaining notes are on the crystal's structure and ground state.", "The gap in r²SCAN is typically 20 to 30% too narrow, by our tests."], "structure": {"cell": {"a": 5.018, "c": 26.67}, "sites": [["Cs", "3a", 0, 0, 0], ["Tl", "3b", 0, 0, 0.5], ["S", "6c", 0, 0, 0.2355], ["O", "6c", 0, 0, 0.29], ["O", "18f", 0.0034, 0.282, 0.2166]], "relaxed_in": "r²SCAN", "starting_structure": "a calculated one from the Alexandria database"}, "values": {"filled_shells": {"Cs 5p": {"electrons_per_atom": 6.0, "centre_eV": -5.15, "lower_mark_eV": -5.7, "upper_mark_eV": -4.1}, "Tl 6s": {"electrons_per_atom": 0.7, "centre_eV": -6.42, "lower_mark_eV": -9.5, "upper_mark_eV": -2.1}, "Tl 6p": {"electrons_per_atom": 0.7, "centre_eV": -5.39, "lower_mark_eV": -8.8, "upper_mark_eV": -2.0}, "S 3p": {"electrons_per_atom": 1.2, "centre_eV": -5.76, "lower_mark_eV": -7.6, "upper_mark_eV": -3.4}, "O 2p": {"electrons_per_atom": 4.9, "centre_eV": -2.59, "lower_mark_eV": -6.9, "upper_mark_eV": -0.2}}, "shares_within_0.3_eV_of_the_valence_band_top_percent": {"O 2p": 97, "the rest": 2}, "shares_within_0.3_eV_of_the_conduction_band_bottom_percent": {"Tl 6s": 54, "O 2p": 30, "S 3p": 3, "the rest": 13}, "shares_of_the_highest_filled_state_percent": {"O 2p": 97, "the rest": 2}, "shares_of_the_lowest_empty_state_percent": {"Tl 6s": 49, "O 2p": 28, "the rest": 23}}, "ground_state": {"method": "r²SCAN", "program": "our DFT code", "energy_above_hull_meV_per_atom": 0, "magnetic_order": "none"}, "notes_on_the_results": {"notes": ["The highest energy at which Cs 5p holds most of the states is −4.65 eV, and the next band begins 0.85 eV above that."]}, "run_times": {"this_property": ["Our DFT code, r²SCAN single point with density of states (12 atoms, 6×6×6 k-mesh, 13×13×13 k-mesh for the density of states): 40 s on 16 vCPUs (Intel Xeon)."]}}